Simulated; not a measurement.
{"material": "amorphous SiO₂/largely crystalline HfO₂ with an oxide layer of 75% Mg and 25% Ba", "family": "dipole layers between amorphous silica and largely crystalline hafnia", "design": {"dopant": "Mg", "codopant": "Ba", "share": 25}, "added_cations_1e14_per_cm2": {"Ba": 1.81, "Mg": 5.44}, "method": "Learned potentials made this structure. NEP89 quenched the two films, and PET-MAD relaxed them, and then, with every mass set to 25 u, melted the middle of the stack at 5000 K, held it at 3200 K for 4.5 ps, cooled it to 1400 K in 9 ps and then to 100 K, and relaxed it. r²SCAN at 500 eV (PAW, Γ point, dipole correction) then relaxed it for up to 12 steps, towards 0.12 eV/Å. Atoms tagged 0 stayed where the potentials put them, and those tagged 2 moved as one body. The undoped stacks' and crystalline oxides' values were calculated beforehand in the DFT code, with the same PAW files. A threshold shift is the vacuum step of a blank, which is the same stack with a layer of HfO₂, less this stack's.", "check_against_measurements": "This method missed its check: for six elements, differences between mean shifts were 0.32 V off, where 0.25 was allowed and predicting no change gives 0.44. That supports a large change's direction, and not its size. The other quantities are unchecked. No measured shift was compared for Ba.", "limits": "There is no silicon channel, gate metal or fixed charge, and the layer was put at the interface by hand. The potentials have no explicit long-range electrostatics. PET-MAD's energies favour large dipoles more than r²SCAN's do, so it probably exaggerates differences between layers. The slab's free faces can set its gap. The melt's height is fixed by an assumed volume for each oxide, which the added thickness mostly repeats.", "note": "This is one small glass. Its step scatters from glass to glass by 0.6 to 1.2 V, depending on the layer, so only the mean of many is a prediction. A state's shares are as the DFT code divides it among the atoms, and another division would give other shares.", "zero_of_the_shifts": "The blank only adds HfO₂ to HfO₂, which should shift nothing, yet its vacuum step lies 0.26 ± 0.05 V from that of the stack with no layer, for an unknown cause. So the zero of these shifts is unsure by about that much, and those from the blank were mostly more negative than the measured ones.", "threshold_shift_of_all_cells_V": {"mean": -0.705, "standard_error": 0.079, "cells": 128, "mean_from_the_stack_with_no_layer": -0.441}, "r2SCAN": {"vacuum_step_hafnia_less_silica_eV": 1.236, "slab_gap_eV": 2.714, "highest_filled_state_shares": {"Si": 0.0, "O": 0.95, "Hf": 0.04, "Mg": 0.0, "Ba": 0.0}, "lowest_empty_state_shares": {"Si": 0.19, "O": 0.62, "Hf": 0.0, "Mg": 0.18, "Ba": 0.01}, "threshold_shift_V": -2.502, "largest_force_left_eV_per_angstrom": 0.058, "dopants": {"Ba": {"effective_coordination_number": 6.8, "oxygen_bond_angstrom": 2.751, "share_of_its_oxygens_on_Si": 0.85, "share_of_its_oxygens_on_Hf": 0.38}, "Mg": {"effective_coordination_number": 3.88, "oxygen_bond_angstrom": 2.003, "share_of_its_oxygens_on_Si": 0.45, "share_of_its_oxygens_on_Hf": 0.6}}, "Si_O_Si_bridges": 41, "oxygens_on_one_Si": 14, "O_O_bonds": 0}, "structure_from_the_learned_potentials": {"cell_angstrom": [10.5, 10.5, 29.0], "elements": "Si O Si O O O O O O Si O O Si O O O Si O O O Si O O O Si O O O O O Si O Si Si Si Si Si Si O O O O O Si Si O O O Si O O Si O Si Si O O Si O Si O O O O Si O O O O O Si O O O O Hf O O O O Hf O O Hf O Hf Hf O O O O O Hf O Hf O Hf O Hf Hf Hf O Hf O Hf O Hf O Hf O O Hf O O Hf O Hf O O O O O O Hf Hf Hf Hf O O O O Hf O O O O O O O O O Hf O O Mg Ba O Mg O O O O Mg O O Mg Mg Mg O Ba", "tags": "1101011001111011100000001111101011110001110010010010100110011011100100011222211212221212111121121112121222112221121122111211122112222222111122121111111111111111", "positions_angstrom": [[7.358, 5.825, 11.813], [1.682, 3.676, 13.326], [9.562, 9.841, 6.764], [4.11, 4.304, 14.328], [8.583, 8.67, 6.156], [2.883, 5.838, 12.472], [9.954, 8.51, 13.244], [3.155, 3.699, 8.319], [9.185, 4.072, 6.059], [4.936, 4.34, 11.025], [1.109, 10.162, 9.985], [1.925, 7.98, 13.265], [7.289, 8.072, 10.027], [2.905, 9.26, 8.052], [3.648, 10.002, 10.408], [5.82, 3.32, 10.145], [2.397, 9.254, 9.671], [1.441, 1.63, 7.754], [7.373, 2.01, 6.238], [2.531, 6.176, 7.769], [7.741, 3.559, 6.69], [5.068, 5.57, 8.049], [2.299, 7.861, 5.828], [6.284, 1.317, 8.51], [0.753, 8.653, 14.212], [1.167, 2.665, 9.966], [4.299, 8.105, 12.134], [5.894, 5.104, 12.113], [0.612, 7.903, 15.638], [8.574, 0.166, 7.781], [8.478, 8.504, 12.592], [7.752, 3.458, 8.346], [4.849, 9.476, 11.42], [7.01, 2.523, 9.432], [8.466, 3.041, 12.029], [0.264, 3.236, 14.136], [7.122, 0.737, 7.254], [2.515, 6.272, 6.151], [0.587, 4.054, 7.774], [0.842, 2.165, 15.217], [9.852, 2.627, 12.829], [3.953, 5.335, 10.175], [2.121, 0.061, 5.85], [1.067, 1.28, 6.186], [5.634, 5.812, 16.501], [4.037, 5.784, 5.674], [10.129, 0.573, 5.851], [2.285, 7.814, 10.527], [3.575, 5.255, 8.603], [0.416, 9.106, 7.276], [8.466, 4.636, 11.691], [7.108, 8.424, 6.855], [3.773, 9.854, 15.8], [5.492, 5.781, 6.488], [1.964, 9.177, 6.725], [8.578, 8.565, 10.904], [6.074, 9.046, 10.454], [1.657, 3.068, 8.491], [7.347, 8.009, 8.414], [3.149, 4.347, 13.069], [7.08, 6.5, 10.372], [6.373, 9.893, 6.695], [4.991, 0.22, 12.4], [3.868, 3.443, 11.883], [2.828, 7.415, 12.058], [0.985, 2.749, 5.476], [1.237, 5.369, 5.603], [8.276, 2.174, 10.516], [6.233, 7.219, 6.222], [6.572, 4.59, 6.162], [0.334, 4.105, 6.174], [6.34, 6.651, 17.722], [3.897, 9.588, 19.153], [2.248, 8.201, 21.703], [0.485, 3.268, 23.518], [3.997, 7.088, 21.99], [5.743, 5.681, 21.504], [0.503, 9.517, 19.547], [3.899, 1.595, 19.78], [7.501, 0.461, 23.455], [5.736, 5.534, 19.422], [3.993, 3.272, 23.516], [0.492, 0.459, 23.461], [3.991, 1.837, 21.992], [7.147, 2.684, 12.831], [0.497, 7.085, 21.996], [0.335, 2.894, 18.325], [7.489, 3.27, 23.514], [7.458, 1.508, 19.898], [2.124, 4.145, 17.822], [6.778, 5.145, 15.523], [1.904, 9.598, 17.422], [9.24, 4.42, 23.091], [5.776, 9.553, 17.458], [5.8, 0.208, 19.401], [2.236, 0.424, 21.506], [9.16, 0.091, 19.369], [3.979, 4.291, 19.663], [5.306, 0.682, 16.239], [2.239, 4.42, 23.091], [0.329, 8.101, 17.941], [5.741, 2.952, 21.696], [9.136, 5.454, 19.336], [3.99, 5.711, 23.458], [0.487, 1.834, 21.989], [4.003, 8.52, 23.518], [3.832, 8.51, 17.374], [0.395, 4.348, 19.685], [5.742, 4.421, 23.085], [7.497, 8.52, 23.516], [5.748, 8.204, 21.695], [2.28, 5.626, 19.389], [0.509, 1.595, 19.917], [9.24, 5.68, 21.51], [2.145, 0.171, 19.411], [6.304, 1.649, 14.943], [9.25, 9.673, 23.087], [9.251, 8.202, 21.703], [7.372, 9.547, 19.604], [9.178, 9.207, 17.824], [9.217, 4.025, 17.696], [0.502, 8.517, 23.524], [0.463, 6.868, 19.725], [3.822, 2.95, 18.173], [2.079, 0.64, 16.011], [7.492, 1.836, 21.985], [5.75, 9.67, 23.086], [9.309, 1.515, 17.978], [5.761, 1.761, 17.908], [5.744, 0.428, 21.504], [7.488, 5.713, 23.463], [7.497, 7.087, 21.99], [3.994, 0.461, 23.46], [2.238, 2.948, 21.706], [9.246, 0.427, 21.5], [2.233, 5.676, 21.508], [2.294, 7.048, 17.84], [9.354, 6.593, 17.616], [3.704, 1.907, 16.17], [5.011, 4.557, 17.388], [0.491, 5.709, 23.468], [2.248, 9.67, 23.092], [7.547, 6.808, 19.902], [9.239, 2.955, 21.698], [10.489, 1.139, 9.574], [2.334, 1.132, 12.116], [7.61, 9.683, 13.149], [8.795, 5.216, 16.158], [4.472, 6.891, 16.086], [1.265, 10.192, 14.381], [7.329, 4.321, 19.388], [1.981, 1.594, 17.903], [7.695, 2.707, 18.352], [4.025, 6.807, 19.829], [10.074, 4.492, 14.834], [6.024, 3.6, 14.347], [7.572, 8.102, 18.278], [6.652, 0.793, 13.227], [7.82, 6.975, 12.847], [2.084, 5.686, 15.646]]}, "structure_after_r2SCAN": {"cell_angstrom": [10.5, 10.5, 29.0], "elements": "Si O Si O O O O O O Si O O Si O O O Si O O O Si O O O Si O O O O O Si O Si Si Si Si Si Si O O O O O Si Si O O O Si O O Si O Si Si O O Si O Si O O O O Si O O O O O Si O O O O Hf O O O O Hf O O Hf O Hf Hf O O O O O Hf O Hf O Hf O Hf Hf Hf O Hf O Hf O Hf O Hf O O Hf O O Hf O Hf O O O O O O Hf Hf Hf Hf O O O O Hf O O O O O O O O O Hf O O Mg Ba O Mg O O O O Mg O O Mg Mg Mg O Ba", "tags": "1101011001111011100000001111101011110001110010010010100110011011100100011222211212221212111121121112121222112221121122111211122112222222111122121111111111111111", "positions_angstrom": [[7.184, 5.837, 11.796], [1.421, 3.683, 13.252], [9.562, 9.841, 6.764], [3.809, 4.394, 14.237], [8.583, 8.67, 6.156], [2.55, 5.874, 12.351], [9.864, 8.472, 12.956], [3.155, 3.699, 8.319], [9.185, 4.072, 6.059], [4.818, 4.335, 11.028], [0.988, 10.221, 9.911], [1.847, 8.161, 13.179], [7.123, 8.065, 9.997], [2.905, 9.26, 8.052], [3.503, 10.032, 10.413], [5.722, 3.337, 10.117], [2.272, 9.299, 9.637], [1.441, 1.63, 7.754], [7.373, 2.01, 6.238], [2.531, 6.176, 7.769], [7.741, 3.559, 6.69], [5.068, 5.57, 8.049], [2.299, 7.861, 5.828], [6.284, 1.317, 8.51], [0.549, 8.774, 14.012], [1.154, 2.694, 9.968], [4.176, 8.035, 12.017], [5.745, 5.09, 12.137], [0.299, 8.066, 15.423], [8.574, 0.166, 7.781], [8.33, 8.512, 12.511], [7.752, 3.458, 8.346], [4.713, 9.441, 11.369], [6.936, 2.552, 9.412], [8.27, 3.054, 11.98], [-0.051, 3.305, 14.019], [7.122, 0.737, 7.254], [2.515, 6.272, 6.151], [0.587, 4.054, 7.774], [0.357, 2.276, 15.184], [9.662, 2.61, 12.696], [3.906, 5.382, 10.169], [2.121, 0.061, 5.85], [1.067, 1.28, 6.186], [5.133, 5.887, 16.274], [4.037, 5.784, 5.674], [10.129, 0.573, 5.851], [2.121, 7.852, 10.448], [3.575, 5.255, 8.603], [0.416, 9.106, 7.276], [8.272, 4.64, 11.61], [7.108, 8.424, 6.855], [3.246, 9.89, 15.666], [5.492, 5.781, 6.488], [1.964, 9.177, 6.725], [8.395, 8.58, 10.841], [5.897, 9.051, 10.337], [1.657, 3.068, 8.491], [7.347, 8.009, 8.414], [2.862, 4.403, 12.98], [6.866, 6.508, 10.36], [6.373, 9.893, 6.695], [4.886, 0.155, 12.378], [3.676, 3.49, 11.833], [2.652, 7.457, 11.978], [0.985, 2.749, 5.476], [1.237, 5.369, 5.603], [8.172, 2.172, 10.488], [6.233, 7.219, 6.222], [6.572, 4.59, 6.162], [0.334, 4.105, 6.174], [5.83, 6.728, 17.49], [3.348, 9.722, 18.958], [1.661, 8.327, 21.474], [-0.102, 3.394, 23.289], [3.41, 7.214, 21.761], [5.156, 5.807, 21.275], [-0.076, 9.638, 19.357], [3.331, 1.721, 19.572], [6.914, 0.587, 23.226], [5.19, 5.649, 19.2], [3.406, 3.398, 23.288], [-0.095, 0.585, 23.232], [3.404, 1.963, 21.763], [6.96, 2.681, 12.78], [-0.09, 7.211, 21.768], [-0.221, 2.994, 18.067], [6.902, 3.396, 23.285], [6.883, 1.637, 19.655], [1.574, 4.253, 17.583], [6.333, 5.242, 15.333], [1.36, 9.696, 17.284], [8.653, 4.546, 22.862], [5.272, 9.603, 17.292], [5.248, 0.324, 19.221], [1.649, 0.55, 21.278], [8.592, 0.201, 19.159], [3.416, 4.41, 19.418], [4.794, 0.715, 16.069], [1.652, 4.546, 22.863], [-0.222, 8.216, 17.784], [5.154, 3.078, 21.468], [8.566, 5.573, 19.096], [3.403, 5.837, 23.229], [-0.1, 1.96, 21.76], [3.417, 8.646, 23.289], [3.277, 8.552, 17.27], [-0.178, 4.46, 19.415], [5.155, 4.547, 22.857], [6.91, 8.646, 23.287], [5.161, 8.33, 21.466], [1.704, 5.709, 19.168], [-0.063, 1.719, 19.672], [8.653, 5.806, 21.282], [1.574, 0.296, 19.223], [5.869, 1.682, 14.817], [8.663, 9.799, 22.858], [8.664, 8.328, 21.474], [6.81, 9.669, 19.447], [8.597, 9.276, 17.633], [8.64, 4.105, 17.446], [-0.085, 8.643, 23.295], [-0.105, 6.989, 19.522], [3.278, 3.053, 17.962], [1.592, 0.704, 15.879], [6.906, 1.962, 21.756], [5.163, 9.796, 22.858], [8.755, 1.598, 17.739], [5.173, 1.847, 17.69], [5.158, 0.554, 21.275], [6.901, 5.839, 23.234], [6.91, 7.213, 21.762], [3.407, 0.587, 23.231], [1.651, 3.074, 21.477], [8.659, 0.553, 21.271], [1.647, 5.802, 21.279], [1.728, 7.13, 17.636], [8.932, 6.654, 17.349], [3.191, 1.948, 15.9], [4.501, 4.628, 17.145], [-0.096, 5.835, 23.239], [1.662, 9.796, 22.863], [6.983, 6.934, 19.656], [8.652, 3.081, 21.469], [10.359, 1.242, 9.758], [2.32, 1.127, 12.177], [7.513, 9.7, 13.116], [8.348, 5.321, 15.926], [3.961, 6.972, 15.886], [0.9, 10.36, 14.114], [6.776, 4.434, 19.16], [1.48, 1.714, 17.706], [7.142, 2.82, 18.112], [3.475, 6.945, 19.538], [9.689, 4.592, 14.573], [5.684, 3.637, 14.266], [6.916, 8.284, 18.061], [6.514, 0.789, 13.238], [7.659, 6.996, 12.803], [1.624, 5.801, 15.465]]}, "run_times": ["melt and quench of 2 cells with the learned potential PET-MAD, 64 runs (160 atoms): 1,922 to 4,741 s each on 4 vCPUs (AMD EPYC, Intel Xeon).", "r²SCAN relaxation, 128 runs (160 atoms): 96 to 1,049 s each on 16 vCPUs (AMD EPYC, Intel Xeon).", "HSE06 single point, 4 runs (160 atoms): 416 to 700 s each on 16 vCPUs (AMD EPYC, Intel Xeon)."]}